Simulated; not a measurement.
{"formula": "Au2Ge2Bi", "space_group": "I4/mmm", "property": "Mössbauer parameters", "of": {"nucleus": "197Au"}, "method": {"name": "r²SCAN", "program": "dft", "known_error": "Those of linear gold(I) were 11 to 38% too small, and those of square-planar gold(III) up to 1.9 mm/s off, most of all where the measured one is near zero."}, "notes": ["Spin–orbit coupling is left out, which can move the gradients at and beside Au and Bi. In our tests it moved some heavy elements' by next to nothing, and Bi's in Bi₂Se₃ by over half.", "The line was fitted to shifts from −1.47 to +2.45 mm/s, so one outside that range may be further off."], "structure": {"cell": {"a": 4.173, "c": 12.23}, "sites": [["Au", "4e", 0, 0, 0.3883], ["Ge", "4d", 0, 0.5, 0.25], ["Bi", "2a", 0, 0, 0]], "relaxed_in": "r²SCAN", "starting_structure": "a calculated one from the Alexandria database"}, "values": {"sites": {"Au": {"isomer_shift_mm_per_s": null, "quadrupole_splitting_mm_per_s": -1.48, "Vzz_1e21_V_per_m2": -14.0, "asymmetry": 0, "Vzz_axis": "along c (towards a neighbouring Au)"}}}, "ground_state": {"method": "r²SCAN", "program": "dft", "energy_above_hull_meV_per_atom": 172, "magnetic_order": "none"}, "notes_on_the_results": {"notes": ["The parameters are for atoms at rest. Velocities are for the γ ray of 77.3 keV. The splitting has the sign of eQVzz, for the ground level's tabulated quadrupole moment Q of +547 mb (Stone, IAEA, INDC(NDS)-0833, 2021).", "At Au the isomer shift comes out as +2.48 mm/s.", "By Löwdin's projections in the DFT code, Au's d orbitals hold 9.59 electrons, and dxy + dx²−y² − (dxz + dyz)/2 − dz² is +0.01, with z along the axis of Vzz. These counts move charge from anions to cations, so they compare only between sites with like neighbours, and to about 0.03 electron. A positive imbalance makes Vzz more positive, but uneven p orbitals, which aren't counted, often outweigh it.", "The isomer shift is against a source in Pt, from the density at the nucleus by a straight line that is fitted to the measured shifts of 12 sites. It misses those by nearly a fifth of their range, so the shift isn't given as a value."]}, "run_times": {"this_property": ["r²SCAN single point with electric field gradients (5 atoms, 4,000 k-points): 98 s on 4 vCPUs (Intel Xeon).", "r²SCAN single point with electric field gradients on a coarser k-mesh as a check (5 atoms, 1,728 k-points): 38 s on 4 vCPUs (Intel Xeon).", "r²SCAN single point (5 atoms, 800 k-points): 11 s on 4 vCPUs (AMD EPYC).", "Together these used 9.8 vCPU-minutes."]}}